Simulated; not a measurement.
{"formula": "BaLaMg2Ru", "space_group": "P4/mmm", "property": "Mössbauer parameters", "of": {"nucleus": "99Ru"}, "method": {"name": "r²SCAN", "program": "dft", "known_error": "In our tests its isomer shifts missed 11 measured ones by 0.06 mm/s on average, of a range of 1.9."}, "notes": ["The parameters are for atoms at rest. Velocities are for the γ ray of 89.4 keV. The coupling is eQVzz, for the excited level's tabulated quadrupole moment Q of +231 mb (Stone, IAEA, INDC(NDS)-0833, 2021).", "The isomer shift is against Ru metal, from the density at the nucleus by a straight line that is fitted to the measured shifts of 11 sites. Four of those are complex ions, which we calculated in salts of our own choice. We haven't compared this nucleus's calculated couplings with measured ones."], "structure": {"cell": {"a": 5.432, "c": 5.106}, "sites": [["Ba", "1a", 0, 0, 0], ["La", "1c", 0.5, 0.5, 0], ["Mg", "2e", 0, 0.5, 0.5], ["Ru", "1d", 0.5, 0.5, 0.5]], "relaxed_in": "r²SCAN", "starting_structure": "a calculated one from the Alexandria database"}, "values": {"sites": {"Ru": {"isomer_shift_mm_per_s": -0.34, "quadrupole_coupling_mm_per_s": 1.34, "Vzz_1e21_V_per_m2": 17.3, "asymmetry": 0, "Vzz_axis": "along c (towards a neighbouring La)"}}}, "ground_state": {"method": "r²SCAN", "program": "dft", "energy_above_hull_meV_per_atom": 30, "magnetic_order": "none"}, "notes_on_the_results": {"notes": ["By Löwdin's projections, Ru's d orbitals hold 7.85 electrons, and dxy + dx²−y² − (dxz + dyz)/2 − dz² is +0.32, with z along the axis of Vzz. These counts move charge from anions to cations, so they compare only between sites with like neighbours, and to about 0.03 electron. A positive imbalance makes Vzz more positive, but uneven p orbitals, which aren't counted, often outweigh it."]}, "run_times": {"this_property": ["r²SCAN single point with electric field gradients, 2 runs (5 atoms): 20 s (1,296 k-points) and 32 s (2,592 k-points) on 4 vCPUs (AMD EPYC).", "r²SCAN single point (5 atoms, 588 k-points): 14 s on 4 vCPUs (AMD EPYC).", "Together these used 4.4 vCPU-minutes."]}}